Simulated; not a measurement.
{"formula": "C12H12N2O3S", "space_group": "P-1", "property": "relaxed structure and formation energy", "method": {"name": "r²SCAN+rVV10", "program": "dft", "known_error": "On molecular and organic crystals with hydrogen in our tests, none with a Hubbard U, it put 14 formation energies 0.1 eV per atom below their measured enthalpies, and made volumes 5% too small, on average. Its competing phases and elements may have used any of our builds. Put on one zero, their energies agreed within 0.13 meV per atom in nine of ten, but about one magnetic run in fifty ended in another state."}, "notes": ["The hull is built from a list of measured and predicted phases of these elements, in the same method. Most of those were relaxed by a learned potential and then loosely by DFT, which in a few left the potential's cell as it was.", "The formation energy leaves out zero-point energy, which matters with so much hydrogen.", "The cohesive energy is relative to free atoms, and not to free molecules.", "An organic compound can lie far above the hull and still keep, since its bonds change only over high barriers.", "The groups are judged by their atoms' distances, and leave out bonds to metals.", "A label such as C1 counts that element's sites, in the structure's order.", "The formation energy is relative to graphite, H₂ molecules, O₂ molecules, N₂ molecules and orthorhombic S₈.", "Our list of phases has no other structure of this formula, so none was compared."], "caution": "Some of these results are doubtful; see the notes after them.", "values": {"formation_energy_eV_per_atom": -0.11, "energy_above_hull_meV_per_atom": 322, "cohesive_energy_eV_per_atom": 4.84, "band_gap_eV": 1.56, "gap_is_direct": false, "least_direct_gap_eV": 1.57, "density_g_per_cm3": 1.54, "volume_Å3_per_atom": 9.51, "magnetic_order": "none", "covalent_groups_of_non_metals_per_formula_unit": {"C12H12N2O3S": 1}, "dimensions_of_bonding": 0, "is_polar": false, "nearest_neighbours_Å": {"C–H": 1.08, "O–N": 1.22, "C–N": 1.29, "C–C": 1.36, "C–O": 1.36, "C–S": 1.74}, "neighbours": {"C1": "2 H at 1.09 Å (109° apart) and 2 C at 1.49 and 1.51 Å (C–C–C 111°)", "C2": "1 N at 1.29 Å, 1 O at 1.36 Å and 1 C at 1.49 Å", "C3, C7, C9 and C12": "1 H at 1.08 Å and 2 C at 1.38 to 1.40 Å (C–C–C 119 to 121°)", "C4": "3 C (2 at 1.40 and 1 at 1.51 Å)", "C5": "1 C at 1.36 Å, 1 N at 1.39 Å (C–C–N 109°) and 1 S at 1.74 Å", "C6": "2 C at 1.36 and 1.47 Å and 1 O at 1.37 Å", "C8": "3 H at 1.09 Å and 1 S at 1.81 Å", "C10": "3 H at 1.09 Å and 1 C at 1.47 Å", "C11": "2 C at 1.39 Å and 1 N at 1.46 Å", "H1, H2, H3, H4, H5, H6, H7, H8, H9, H10, H11 and H12": "1 C at 1.08 to 1.09 Å", "O1": "2 C at 1.36 and 1.37 Å (105° apart)", "O2 and O3": "1 N at 1.22 to 1.23 Å", "N1": "2 C at 1.29 and 1.39 Å (105° apart)", "N2": "2 O at 1.22 and 1.23 Å (124° apart) and 1 C at 1.46 Å", "S": "2 C at 1.74 and 1.81 Å (100° apart)"}, "lowest_mixture_of_other_formulas": [{"formula": "C", "share_of_atoms": 0.389}, {"formula": "(NH4)2S", "space_group": "Fm-3m", "share_of_atoms": 0.214, "formation_energy_eV_per_atom": -0.377, "structure_is_from": "OQMD"}, {"formula": "(NH4)2CO3·H2O", "space_group": "Pnma", "share_of_atoms": 0.189, "formation_energy_eV_per_atom": -0.855, "structure_is_from": "OQMD"}, {"formula": "H2O", "space_group": "R-3", "share_of_atoms": 0.167, "formation_energy_eV_per_atom": -1.067, "structure_is_from": "the Materials Project"}, {"formula": "(NH4)2S5", "space_group": "P2_1/c", "share_of_atoms": 0.042, "formation_energy_eV_per_atom": -0.3, "structure_is_from": "the Materials Project"}], "energy_above_that_mixture_meV_per_atom": 322}, "structure": {"cell": {"a": 7.896, "b": 8.135, "c": 10.359, "alpha": 107.66, "beta": 97.01, "gamma": 111.16}, "sites": [["C", "2i", 0.0217, 0.25, 0.3525], ["C", "2i", 0.0632, 0.9199, 0.7803], ["C", "2i", 0.1105, 0.7962, 0.4448], ["C", "2i", 0.1183, 0.7439, 0.5611], ["C", "2i", 0.1537, 0.1853, 0.9488], ["C", "2i", 0.2433, 0.0889, 0.9917], ["C", "2i", 0.2444, 0.7992, 0.3694], ["C", "2i", 0.2664, 0.5397, 0.9419], ["C", "2i", 0.26, 0.6902, 0.5994], ["C", "2i", 0.3746, 0.1284, 0.1221], ["C", "2i", 0.3862, 0.7492, 0.4119], ["C", "2i", 0.395, 0.6929, 0.5256], ["H", "2i", -0.0018, 0.8328, 0.4106], ["H", "2i", 0.0704, 0.3773, 0.3266], ["H", "2i", 0.1426, 0.2447, 0.4113], ["H", "2i", 0.1748, 0.4716, 0.8357], ["H", "2i", 0.2363, 0.8376, 0.2784], ["H", "2i", 0.272, 0.681, 0.9909], ["H", "2i", 0.2641, 0.6454, 0.6877], ["H", "2i", 0.3076, 0.0367, 0.1763], ["H", "2i", 0.407, 0.5481, 0.9405], ["H", "2i", 0.4178, 0.276, 0.1908], ["H", "2i", 0.4994, 0.1073, 0.1029], ["H", "2i", 0.5057, 0.6523, 0.5548], ["O", "2i", 0.1849, 0.917, 0.8837], ["O", "2i", 0.364, 0.3174, 0.64], ["O", "2i", 0.4615, 0.167, 0.7499], ["N", "2i", 0.0388, 0.0746, 0.8131], ["N", "2i", 0.4702, 0.2447, 0.665], ["S", "2i", 0.1663, 0.4067, 0.0466]], "relaxed_in": "r²SCAN+rVV10", "before_relaxation": {"source": "a measured one from the Crystallography Open Database", "space_group": "P-1", "cell": {"a": 8.184, "b": 8.354, "c": 10.529, "alpha": 106.5, "beta": 97.95, "gamma": 110.63}, "sites": [["C", "2i", 0.0111, 0.2496, 0.3543], ["C", "2i", 0.066, 0.9149, 0.775], ["C", "2i", 0.1163, 0.7982, 0.4478], ["C", "2i", 0.1245, 0.7463, 0.5626], ["C", "2i", 0.1459, 0.1692, 0.9371], ["C", "2i", 0.2367, 0.0825, 0.9824], ["C", "2i", 0.2423, 0.7989, 0.3729], ["C", "2i", 0.2546, 0.5141, 0.9321], ["C", "2i", 0.261, 0.6925, 0.5992], ["C", "2i", 0.3655, 0.1227, 0.1121], ["C", "2i", 0.3777, 0.7479, 0.4147], ["C", "2i", 0.3882, 0.6931, 0.5266], ["H", "2i", 0.0226, 0.8363, 0.4229], ["H", "2i", 0.0437, 0.3632, 0.3259], ["H", "2i", 0.1216, 0.2342, 0.4073], ["H", "2i", 0.1835, 0.4483, 0.8264], ["H", "2i", 0.2381, 0.8495, 0.2928], ["H", "2i", 0.2413, 0.6303, 0.9638], ["H", "2i", 0.2691, 0.6535, 0.6827], ["H", "2i", 0.3235, 0.0415, 0.1617], ["H", "2i", 0.3828, 0.5438, 0.9388], ["H", "2i", 0.4142, 0.2565, 0.1695], ["H", "2i", 0.478, 0.1251, 0.1018], ["H", "2i", 0.4815, 0.6559, 0.5563], ["O", "2i", 0.187, 0.916, 0.8789], ["O", "2i", 0.3796, 0.3157, 0.6342], ["O", "2i", 0.4814, 0.1795, 0.7491], ["N", "2i", 0.0367, 0.0609, 0.8034], ["N", "2i", 0.4858, 0.2499, 0.6618], ["S", "2i", 0.1482, 0.3808, 0.0276]]}}, "measured": ["Measured at an unlisted temperature: a = 8.184 Å, b = 8.354 Å, c = 10.529 Å, α = 106.50°, β = 97.95° and γ = 110.63° (Herrera et al., Zeitschrift für Kristallographie - New Crystal Structures 220, 243, 2005; COD 8101762). The relaxed volume is 8.3% smaller. In the measured cell, the relaxed fractional coordinates put every atom but H within 0.24 Å of its measured place, and every H within 0.41 Å. A measured place of H is often rough, above all where it was found with X-rays, which hardly see H and put it too near the atom that it is bonded to."], "notes_on_the_results": {"notes": ["DFT reaches this structure both by itself and after a learned potential has taken the relaxation's first steps. No distortion of lower symmetry was looked for, except any that an order of spins or orbitals brings, so the crystal may be unstable against one.", "Its volume ends 8% smaller than in the measured structure from which it began. The calculation leaves out thermal and zero-point expansion.", "The strongest bonds, judged by their lengths, form separate C₁₂H₁₂O₃N₂S groups, and the shortest contact between those is H–H at 2.14 Å. Between atoms other than H it is O–O at 3.17 Å.", "No moments survive from a start with parallel spins.", "The band gap is indirect, from the zone-boundary point k = (0.5, 0, 0) to a point near k = (0.27, 0.33, 0). At their nearest, the two edges' k-points lie 0.28 Å⁻¹ apart. The least direct gap lies at the zone-boundary point k = (0.5, 0, 0). Here k is in the reciprocal axes of the conventional cell.", "In our tests on crystals of molecules, so narrow a gap in r²SCAN+rVV10 was typically 25 to 40% narrower than HSE06's, which may itself be too narrow."]}, "run_times": {"relaxation_and_ground_state": ["The learned potential PET-MAD, first guess at the structure, which DFT may not use (60 atoms): 33 s on 4 vCPUs (AMD EPYC).", "r²SCAN+rVV10 single point, 2 runs (60 atoms, 18 k-points, spin-polarised): 9 to 11 s each on 16 vCPUs (AMD EPYC).", "r²SCAN+rVV10 relaxation, 4 runs (60 atoms): from 15 s (12 k-points, 6 steps) to 48 s (18 k-points, 15 steps) on 16 vCPUs (Intel Xeon), summing to 2.0 min.", "r²SCAN+rVV10 single point with band energies, 3 runs (60 atoms, 18 k-points): from 9 s (bands at 15 k-points) to 24 s (bands at 95 k-points) on 16 vCPUs, summing to 44 s.", "Together these used 51 vCPU-minutes."]}}